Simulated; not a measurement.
{"formula": "La2Pt4GeSb3", "space_group": "P-4m2", "property": "plasma frequency and Fermi velocity", "method": {"name": "r²SCAN", "program": "The DFT code and BoltzTraP2 26.3.1", "known_error": "In our tests on 28 metals, its plasma frequencies missed the measured ones by 13% in the median and were mostly too high, most of all in the magnets Fe and FeSn, at 1.7 and 2.6 times the measured."}, "notes": ["BoltzTraP2 interpolated the bands from 1507 irreducible k-points. The sums over the Fermi surface are at 300 K, without spin–orbit coupling. The plasma frequency is Drude's, unscreened. All electrons are taken to have one mean free path λ, which isn't calculated. Correlations that make electrons heavier are left out."], "values": {"plasma_frequency_eV": 3.91, "rms_fermi_velocity_1e5_m_per_s": 5.69, "resistivity_times_mean_free_path_1e-16_ohm_m2": 19.9, "lowest_plasma_frequency_eV": 2.85, "highest_plasma_frequency_eV": 4.35, "resistivity_times_mean_free_path_along_best_axis_1e-16_ohm_m2": 16.6, "resistivity_times_mean_free_path_along_worst_axis_1e-16_ohm_m2": 33.1}, "structure": {"cell": {"a": 4.614, "c": 10.378}, "sites": [["La", "2g", 0, 0.5, 0.2484], ["Pt", "1a", 0, 0, 0], ["Pt", "1b", 0.5, 0.5, 0], ["Pt", "2g", 0, 0.5, 0.6169], ["Ge", "1c", 0.5, 0.5, 0.5], ["Sb", "1d", 0, 0, 0.5], ["Sb", "2g", 0, 0.5, 0.8685]], "relaxed_in": "r²SCAN", "starting_structure": "a calculated one from the Alexandria database"}, "ground_state": {"method": "r²SCAN", "program": "dft", "energy_above_hull_meV_per_atom": 30, "magnetic_order": "none"}, "notes_on_the_results": {"notes": ["The plasma frequency is 4.35 eV in the ab plane and 2.85 along c, with a root mean square of 3.91. On their own k-mesh, these sums have 0.40 states per eV and atom at the Fermi level.", "The resistivity times λ is 16.6 × 10⁻¹⁶ Ω m² in the ab plane and 33.1 along c, with a harmonic mean of 19.9."]}, "run_times": {"this_property": ["r²SCAN single point with band energies (10 atoms, 196 k-points, bands at 42 k-points): 21 s on 4 vCPUs (AMD EPYC).", "r²SCAN single point with band energies, 9 runs (10 atoms, 196 k-points): from 15 s (bands at 105 k-points) to 47 s (bands at 320 k-points) on 16 vCPUs (AMD EPYC), summing to 5.4 min.", "BoltzTraP2, band interpolation and Boltzmann transport, 5 runs (10 atoms, 5 bands): from 4 s (42 irreducible k-points) to 16 s (1,507 irreducible k-points) on 4 vCPUs (AMD EPYC), summing to 33 s.", "Together these used 89 vCPU-minutes."]}}